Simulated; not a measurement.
{"formula": "LiLa2CuO2Te2", "space_group": "P-4m2", "property": "refractive index and optical absorption", "method": {"name": "r²SCAN by independent particles, moved to HSE06's gap, without excitons, local fields, phonons or spin–orbit coupling", "program": "dft", "known_error": "In our tests on 54 crystals with direct gaps over 1.2 eV, it missed the refractive index measured below the gap by 3% on average, while Abbe numbers were about a quarter too high, and absorption near the edge was often only half the measured."}, "notes": ["If p, d or f levels of Te form a band edge, spin–orbit coupling mixes them, which can brighten a weak or forbidden transition, though not one that parity forbids, and can shrink the spread between polarisations. r²SCAN misplaces the f levels of La, so the transitions from or to them are unreliable.", "The onsets share the error of HSE06's gap. In our tests on 80 compounds of Cu or Ag, HSE06 missed the measured gap by 0.35 eV on average, and was usually too narrow.", "The remaining notes are on the crystal's structure and ground state.", "r²SCAN puts Cu's and Ag's filled d levels too high, so such a compound's gap is typically 0.6 to 1.1 eV too narrow, and can close.", "With spin–orbit coupling a gap in r²SCAN is usually too narrow, so it needn't be nearer the real one than the gap without."], "caution": "Some of these results are doubtful; see the notes after them.", "structure": {"cell": {"a": 4.206, "c": 9.451}, "sites": [["Li", "1a", 0, 0, 0], ["La", "2g", 0, 0.5, 0.3764], ["Cu", "1b", 0.5, 0.5, 0], ["O", "1c", 0.5, 0.5, 0.5], ["O", "1d", 0, 0, 0.5], ["Te", "2g", 0, 0.5, 0.8255]], "relaxed_in": "r²SCAN", "starting_structure": "a calculated one from the Open Quantum Materials Database"}, "values": {"refractive_index_at_long_wavelengths": 2.55, "electronic_permittivity": 6.49, "refractive_index_at_589_nm": 2.73, "refractive_index_at_589_nm_by_polarisation": {"across c": 2.76, "along c": 2.68}, "birefringence_at_long_wavelengths": 0.053, "birefringence_at_589_nm": 0.078, "abbe_number": null, "onset_of_direct_absorption_at_1_per_μm_eV": 2.81, "onset_above_band_gap_eV": 0.13, "onset_of_direct_absorption_at_10_per_μm_eV": 3.51, "direct_absorption_at_589_nm_per_μm": 0, "efficiency_of_an_ideal_solar_cell_0.5_μm_thick_by_direct_absorption_percent": 6.8}, "ground_state": {"method": "r²SCAN", "program": "dft", "energy_above_hull_meV_per_atom": 0, "magnetic_order": "none"}, "notes_on_the_results": {"notes": ["Every transition is moved up by 0.69 eV, which makes the least direct gap 2.74 eV, as in HSE06. The band gap in HSE06 is 2.68 eV, and without phonons nothing is absorbed between the two.", "The transition across r²SCAN's least direct gap, at Γ, is weak: its Kane energy 2|p|²/m is 0.48 eV, as a mean over polarisations (0.71 across c and 0.00 along c). That is summed over the 2 transitions within about 0.03 eV of the lowest. The first transition at that point whose mean Kane energy is 1 eV or more lies 0.54 eV higher.", "Some polarisation reaches 1 per μm at 2.79 eV, and at 3.26 eV all of them do, a spread of 0.47 eV. By axis, it is first reached at 2.79 eV across c and 3.26 eV along c.", "Up to 10 eV, the mean ε₂, smoothed by 0.1 eV, has peaks of 11 at 4.4 eV and 9.6 at 6.6 eV.", "The mean index rises by 0.1748 from 656 to 486 nm, for an Abbe number of 9.9, which doesn't count, since the crystal absorbs at or near those wavelengths.", "Sunlight (AM1.5G) offers 4.2 mA/cm² above the band gap of 2.68 eV, of which a film 500 nm thick on a mirror, with no reflection at its front, absorbs 3.1 by direct transitions. With only the radiative loss of a perfect absorber with that gap, a film's efficiency would be 6.8%.", "Spin–orbit coupling, which is left out, narrows the least direct gap by 0.24 eV, and may move the onsets by as much."]}, "run_times": {"this_property": ["HSE06 single point with band energies (8 atoms, 64 k-points, bands at 1 k-point): 16 s on 16 vCPUs (Intel Xeon).", "r²SCAN single point with independent-particle optics (8 atoms, 100 k-points, 50-point k-mesh for the optics, 101 bands, k·p interpolation between the k-points): 61 s on 4 vCPUs (Intel Xeon).", "r²SCAN single point with independent-particle optics (8 atoms, 100 k-points, 1 k-point for the optics, 38 empty bands): 19 s on 4 vCPUs (Intel Xeon).", "Together these used 9.6 vCPU-minutes."]}}